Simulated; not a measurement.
{"property": "hyperfine couplings of a paramagnetic defect, as ESR and ENDOR would see them", "host": "bixbyite Y₂O₃", "formula": "Y2O3", "defect": "Hf on a site of Y next to an interstitial O", "symbol": "Hf_Y–O_i", "charge": -2, "spin_S": "1/2", "lies_on": "site 2 of Y's 2 kinds (6 O at a mean 2.28 Å in the crystal)", "method": "Every coupling is calculated by DFT, and not measured, in the plane-wave PAW program VASP 6.6.1 (a patched build), with the tensors as in Szász, Hornos, Marsman and Gali (Phys. Rev. B 88, 075202). Each is under its method's name: the screened hybrid HSE06; DD-PBE0, an unscreened hybrid with a share of 1/ε∞ = 0.267 of exact exchange (with ε∞ from r²SCAN in our DFT code); the meta-GGA r²SCAN; or the GGA PBEsol. With less exact exchange a trapped carrier tends to spread further. The cell has 160 sites, on r²SCAN's lattice from our DFT code, with the Γ point alone, a cutoff of 400 eV and the PAW files Hf_sv, O and Y_sv. The starting structure and the spin came from an earlier search over sites, shapes and spins, in r²SCAN and HSE06 in our DFT code. HSE06 relaxed it at that spin, aiming at forces under 0.05 eV/Å. Each method was then made self-consistent at that one structure and spin, from HSE06's orbitals. The contact term includes VASP's perturbative term for the core's polarisation at O, which VASP finds with a GGA's potential in every method. It leaves out the frozen core's polarisation at Hf and Y. No quadrupole coupling is given for Hf, as the field gradient there depends too much on the PAW file or on spin–orbit coupling. The calculation is scalar-relativistic, with no spin–orbit coupling, and so has no g shift and no orbital term. It has no vibrations either. Nuclear spins, moments and abundances are from EasySpin's table, after Stone (IAEA INDC(NDS)-0658 and 0650).", "lab_check": "Couplings of a host's own d metal, or of a guest like it, with spin in its d shell are hardly checked, and may be as poor as those of other transition metals. For transition-metal guests' own nuclei, the method missed its check against 28 measured couplings: HSE06's median error in a coupling's size was 39%, with 8 within 30%. DD-PBE0's was 39%, r²SCAN's 51% and PBEsol's 48%. Even the 16 d³ and d⁵ ions of V to Fe, which have little orbital moment, were all too small in size in HSE06, by 30 to 57%. The 5 d⁷ and d⁸ ions of Co, Ni and Cu, whose orbital term is left out, were all too large, by 15 to 216%. For nuclei other than transition-metal guests' own, the method passed its check against 73 measured couplings of 45 centres: HSE06's median error in a coupling's size was 7%, with 65 within 30%. DD-PBE0's was 7%, r²SCAN's 10% and PBEsol's 19%. HSE06's median error in 16 measured quadrupole couplings' sizes was 8%, and 58 of 71 centres had the point group of their source's model. Signs weren't checked, and many of the measured values were read from abstracts or from others' tables. Another 8 measured centres have no finished calculation.", "known_error": "In tests in HSE06 on a few centres, the largest coupling of the atom with the most spin changed by up to 7% in a cell twice as large (5 centres, in SiC, AlN, Si₃N₄ and HfO₂), by up to 3% with a higher cutoff and finer grids (9 centres), and by under 1% when relaxed further (10). In the first two of those tests, weaker couplings changed by up to 11% and 6%. All of those were at the Γ point. For five more centres in smaller cells of InGaZnO₄, In₂O₃ and ZnO, three of them at a mean-value point, the higher cutoff and finer grids changed none by over 4%. In narrower gaps the spin reaches further, and the errors are larger: for Se⁺ in Si, in PBEsol, 512 sites on a mesh changed the nearest Si's coupling by about 20%, and a weaker one by over a factor of two. Each PAW file was tested on a few small radicals or free ions, against all-electron X2C in PySCF in the same functional, with the coupling's operator by our own code. Each isotope below has VASP's error in a for the worst test with s-like spin, and for the worst with pure p or d spin, whose a comes from polarisation alone, where there was such a test. Those errors are percentages of the all-electron HSE06 value, and a positive one lies on the side away from zero. With p or d spin, much of r²SCAN's and PBEsol's difference from HSE06 in a is this error in the core's treatment, so b and the atoms' spins compare the functionals more fairly. The field gradients weren't tested in that way. Quadrupole couplings of B, Zn, Ga, Ge and In may be somewhat off. Searching 61 defects again, with three times the random moves, found a lower state at 7 of their 183 stable charges (4%).", "definitions": "Couplings are for H = S·A·I, with the state's whole spin S, and include the sign of the isotope's magnetic moment. The isotropic part a is the contact term. The axial part b is half of the dipolar principal value of largest size, so an axial tensor has a + 2b along its axis and a − b across it. At g = 2, 28.0 MHz splits a line by 1 mT. Vzz is the electric field gradient's principal value of largest size, and η is |Vxx − Vyy|/|Vzz|. In the methods other than HSE06, b and Vzz are from the principal values whose axes lie nearest to HSE06's. An atom's spin is the net spin, in electrons, of all the space that is nearer to it than to any other atom, so a vacancy's is shared among its neighbours. The parts by angular momentum are those within its PAW sphere, which misses much of a diffuse orbital and can take in some of a neighbour's. Places are in Å from the defect's middle. They and the axes are in the Cartesian frame of the primitive cell below. A small v is a vacancy.", "notes": ["Spin lies in the d shell of Y. Except in high-spin d⁵ and octahedral d³, the missing orbital term can change its couplings by up to a factor of three, or even their sign."], "structure_in_HSE06": {"in_words": "One Hf lies on a 6-fold site of Y, with 7 O at 2.06 to 2.42 Å. One O lies between the sites, with 1 Hf at 2.06 Å, 3 Y at 2.25 to 2.28 Å and 6 O at 2.51 to 2.73 Å. Those two atoms are 2.06 Å apart.", "atoms_as_element_x_y_z_spin": ["Hf 0.49 -0.67 0.61 0.00", "O -0.49 0.67 -0.61 0.00", "O -0.37 0.71 1.97 0.00", "O 1.97 0.72 -0.03 0.00", "O -0.94 -1.80 -0.54 0.00", "O 1.79 -1.90 -0.65 0.04", "Y 0.89 2.05 -1.72 0.00", "Y -1.84 -0.36 -2.10 0.00", "Y -1.84 2.03 0.63 0.00", "O -0.59 -1.99 2.16 0.00", "O 2.16 -1.55 2.11 0.00", "O -0.59 1.24 -3.20 0.00", "O -3.20 0.66 -0.60 0.00", "O -0.60 3.40 -0.73 0.00"]}, "spin_on_all_atoms_by_element": {"HSE06": {"Hf": 0.0, "O": 0.39, "Y": 0.61}, "DD-PBE0": {"Hf": 0.0, "O": 0.39, "Y": 0.61}, "r²SCAN": {"Hf": 0.0, "O": 0.39, "Y": 0.6}, "PBEsol": {"Hf": 0.0, "O": 0.4, "Y": 0.59}}, "isotopes": {"¹⁷⁷Hf": {"I": "7/2", "γ/2π_MHz/T": 1.728, "Q_barn": 3.37, "natural_abundance_percent": 18.6, "tests_on_radicals": {"with pure d spin": "none", "with s-like spin": {"all_electron_a_in_HSE06_MHz": 511, "VASP's_error_percent": {"HSE06": 10, "r²SCAN": 10, "PBEsol": 12}}, "VASP's_error_in_b_in_HSE06_percent": -7}}, "¹⁷O": {"I": "5/2", "γ/2π_MHz/T": -5.774, "Q_barn": -0.0256, "natural_abundance_percent": 0.038, "tests_on_radicals": {"with s-like spin": {"all_electron_a_in_HSE06_MHz": -275, "VASP's_error_percent": {"HSE06": 3, "r²SCAN": 15, "PBEsol": 6}}, "with pure p spin": {"all_electron_a_in_HSE06_MHz": -58.8, "VASP's_error_percent": {"HSE06": 5, "r²SCAN": 69, "PBEsol": 19}}, "VASP's_error_in_b_in_HSE06_percent": 2}}, "⁸⁹Y": {"I": "1/2", "γ/2π_MHz/T": -2.095, "natural_abundance_percent": 100.0, "tests_on_radicals": {"with pure d spin": "none", "with s-like spin": {"all_electron_a_in_HSE06_MHz": -782, "VASP's_error_percent": {"HSE06": 3, "r²SCAN": 4, "PBEsol": 3}}, "VASP's_error_in_b_in_HSE06_percent": 8}}}, "about_the_shells": "No symmetry was imposed on the runs. The approximate point group has those of the crystal's operations that keep the nearby atoms within 0.07 Å (0.2 Å in a flexible network, if its bonds match), and the main spins and their couplings within 15%, in HSE06 or on a mesh if one was run. Spins and tensors are averaged over it, since the supercell and its k-point often have less symmetry than the defect. Where they split like nuclei by more than that, the group found is too low. A shell is the nuclei of one element that lie about as far from the defect's middle and whose principal values match within about 5% of the largest, by symmetry or by chance. Its values are their mean, and its place, neighbours and axis are those of one of them. Only the defect's own atoms, those with the most spin and the most strongly coupled are given, and none that lies nearly as close to the defect's image in the next cell. The values are for one frozen structure, whose spin can be gathered on fewer atoms than ESR finds. A real centre that hops or tunnels between like distortions shows their average, and one on another of the host's sites may differ.", "approximate_point_group": "C1", "shells": [{"nucleus": "¹⁷⁷Hf", "count": 1, "role": "the defect's own", "place_Å": "0.49 -0.67 0.61", "from_the_nearest_atom_with_the_most_spin_Å": 3.66, "neighbours": "7 O at 2.06 to 2.42 Å", "spin_on_each_atom": {"HSE06": 0.001, "DD-PBE0": 0.001, "r²SCAN": 0.002, "PBEsol": 0.002}, "spin_in_its_sphere_in_HSE06": {"d": 0.001}, "isotropic_a_MHz": {"HSE06": 5.68, "DD-PBE0": 5.56, "r²SCAN": 5.9, "PBEsol": 8.75}, "axial_b_MHz": {"HSE06": 0.16, "DD-PBE0": 0.16, "r²SCAN": 0.17, "PBEsol": 0.19}, "principal_values_in_HSE06_MHz": [6.01, 5.58, 5.45], "axis_of_b_in_HSE06": "-0.41 0.86 0.31"}, {"nucleus": "¹⁷O", "count": 1, "role": "the defect's own", "place_Å": "-0.49 0.67 -0.61", "from_the_nearest_atom_with_the_most_spin_Å": 5.47, "neighbours": "1 Hf at 2.06 Å and 3 Y at 2.25 to 2.28 Å", "spin_on_each_atom": {"HSE06": 0.0, "DD-PBE0": 0.0, "r²SCAN": 0.0, "PBEsol": 0.0}, "isotropic_a_MHz": {"HSE06": -0.07, "DD-PBE0": -0.06, "r²SCAN": -0.08, "PBEsol": -0.27}, "core's_part_of_a_in_HSE06_MHz": -0.01, "axial_b_MHz": {"HSE06": -0.06, "DD-PBE0": -0.06, "r²SCAN": -0.06, "PBEsol": -0.05}, "principal_values_in_HSE06_MHz": [-0.18, -0.02, 0.0], "axis_of_b_in_HSE06": "-0.39 0.92 0.02", "quadrupole_coupling_eQVzz/h_MHz": {"HSE06": 1.42, "DD-PBE0": 1.43, "r²SCAN": 1.44, "PBEsol": 1.32}, "η_in_HSE06": 0.67}, {"nucleus": "⁸⁹Y", "count": 1, "role": "the one with the most spin in HSE06", "place_Å": "3.18 -3.15 0.74", "neighbours": "6 O at 2.26 to 2.37 Å", "spin_on_each_atom": {"HSE06": 0.162, "DD-PBE0": 0.161, "r²SCAN": 0.163, "PBEsol": 0.155}, "spin_in_its_sphere_in_HSE06": {"s": 0.01, "p": 0.017, "d": 0.086, "f": 0.003}, "isotropic_a_MHz": {"HSE06": -41.7, "DD-PBE0": -41.6, "r²SCAN": -39.6, "PBEsol": -47.4}, "axial_b_MHz": {"HSE06": -1.82, "DD-PBE0": -1.88, "r²SCAN": -1.77, "PBEsol": -1.67}, "principal_values_in_HSE06_MHz": [-45.4, -40.0, -39.8], "axis_of_b_in_HSE06": "0.56 0.55 0.62"}, {"nucleus": "⁸⁹Y", "count": 1, "place_Å": "0.35 -3.23 -1.76", "from_the_nearest_atom_with_the_most_spin_Å": 3.78, "neighbours": "6 O at 2.25 to 2.40 Å", "spin_on_each_atom": {"HSE06": 0.157, "DD-PBE0": 0.157, "r²SCAN": 0.153, "PBEsol": 0.142}, "spin_in_its_sphere_in_HSE06": {"s": 0.007, "p": 0.024, "d": 0.071, "f": 0.004}, "isotropic_a_MHz": {"HSE06": -31.5, "DD-PBE0": -31.8, "r²SCAN": -28.6, "PBEsol": -32.1}, "axial_b_MHz": {"HSE06": -3.24, "DD-PBE0": -3.3, "r²SCAN": -3.42, "PBEsol": -2.88}, "principal_values_in_HSE06_MHz": [-38.0, -28.8, -27.7], "axis_of_b_in_HSE06": "-0.53 0.66 -0.52"}, {"nucleus": "⁸⁹Y", "count": 1, "place_Å": "3.22 -5.69 -2.14", "from_the_nearest_atom_with_the_most_spin_Å": 3.83, "neighbours": "6 O at 2.24 to 2.38 Å", "spin_on_each_atom": {"HSE06": 0.132, "DD-PBE0": 0.132, "r²SCAN": 0.128, "PBEsol": 0.12}, "spin_in_its_sphere_in_HSE06": {"s": 0.005, "p": 0.02, "d": 0.06, "f": 0.004}, "isotropic_a_MHz": {"HSE06": -22.8, "DD-PBE0": -23.0, "r²SCAN": -19.8, "PBEsol": -24.1}, "axial_b_MHz": {"HSE06": -2.75, "DD-PBE0": -2.8, "r²SCAN": -2.89, "PBEsol": -2.45}, "principal_values_in_HSE06_MHz": [-28.3, -20.6, -19.6], "axis_of_b_in_HSE06": "0.70 -0.52 -0.50"}, {"nucleus": "⁸⁹Y", "count": 1, "place_Å": "0.72 -6.06 0.72", "from_the_nearest_atom_with_the_most_spin_Å": 3.81, "neighbours": "6 O at 2.22 to 2.37 Å", "spin_on_each_atom": {"HSE06": 0.13, "DD-PBE0": 0.13, "r²SCAN": 0.127, "PBEsol": 0.119}, "spin_in_its_sphere_in_HSE06": {"s": 0.005, "p": 0.02, "d": 0.06, "f": 0.004}, "isotropic_a_MHz": {"HSE06": -22.2, "DD-PBE0": -22.4, "r²SCAN": -19.2, "PBEsol": -23.7}, "axial_b_MHz": {"HSE06": -2.66, "DD-PBE0": -2.71, "r²SCAN": -2.8, "PBEsol": -2.38}, "principal_values_in_HSE06_MHz": [-27.6, -20.1, -19.1], "axis_of_b_in_HSE06": "-0.51 -0.50 0.69"}, {"nucleus": "¹⁷O", "count": 1, "place_Å": "1.92 -4.10 -3.12", "from_the_nearest_atom_with_the_most_spin_Å": 4.16, "neighbours": "4 Y at 2.21 to 2.29 Å", "spin_on_each_atom": {"HSE06": 0.067, "DD-PBE0": 0.068, "r²SCAN": 0.065, "PBEsol": 0.059}, "spin_in_its_sphere_in_HSE06": {"s": 0.002, "p": 0.013}, "isotropic_a_MHz": {"HSE06": -16.6, "DD-PBE0": -17.1, "r²SCAN": -18.6, "PBEsol": -14.6}, "core's_part_of_a_in_HSE06_MHz": 2.17, "axial_b_MHz": {"HSE06": -3.54, "DD-PBE0": -3.64, "r²SCAN": -3.9, "PBEsol": -2.97}, "principal_values_in_HSE06_MHz": [-23.7, -13.3, -12.8], "axis_of_b_in_HSE06": "-0.11 -0.21 0.97", "quadrupole_coupling_eQVzz/h_MHz": {"HSE06": 0.92, "DD-PBE0": 0.93, "r²SCAN": 0.99, "PBEsol": 0.91}, "η_in_HSE06": 0.78}, {"nucleus": "¹⁷O", "count": 1, "place_Å": "2.31 -7.03 -0.58", "from_the_nearest_atom_with_the_most_spin_Å": 4.19, "neighbours": "4 Y at 2.22 to 2.28 Å", "spin_on_each_atom": {"HSE06": 0.061, "DD-PBE0": 0.062, "r²SCAN": 0.06, "PBEsol": 0.055}, "spin_in_its_sphere_in_HSE06": {"s": 0.002, "p": 0.012}, "isotropic_a_MHz": {"HSE06": -14.1, "DD-PBE0": -14.5, "r²SCAN": -16.0, "PBEsol": -12.3}, "core's_part_of_a_in_HSE06_MHz": 2.01, "axial_b_MHz": {"HSE06": -3.23, "DD-PBE0": -3.32, "r²SCAN": -3.59, "PBEsol": -2.7}, "principal_values_in_HSE06_MHz": [-20.6, -11.0, -10.7], "axis_of_b_in_HSE06": "-0.26 0.95 -0.16", "quadrupole_coupling_eQVzz/h_MHz": {"HSE06": -0.84, "DD-PBE0": -0.85, "r²SCAN": -0.9, "PBEsol": -0.83}, "η_in_HSE06": 0.78}], "agreement_between_methods": {"about": "Each is against HSE06. The overlap is 1 − Σ|s − s′|/Σ(|s| + |s′|) over all atoms, and is 1 where their spins are the same. The counts and the mean are over the shells above that have a principal value of 5 MHz or more in HSE06, and the mean is of the changes' sizes, in the principal value whose axis lies nearest to that of HSE06's largest. DD-PBE0 has nearly HSE06's share of exact exchange in this host, so their agreement is little test.", "DD-PBE0": {"overlap_of_the_atoms'_spins": 1.0, "shells_with_the_same_sign_of_a": "7 of 7", "same_strongest_shell": true, "mean_change_in_the_largest_principal_value_percent": 2}, "r²SCAN": {"overlap_of_the_atoms'_spins": 0.98, "shells_with_the_same_sign_of_a": "7 of 7", "same_strongest_shell": true, "mean_change_in_the_largest_principal_value_percent": 8}, "PBEsol": {"overlap_of_the_atoms'_spins": 0.92, "shells_with_the_same_sign_of_a": "7 of 7", "same_strongest_shell": true, "mean_change_in_the_largest_principal_value_percent": 14}}, "host_crystal": {"space_group": "Ia-3", "primitive_cell_Å": ["5.3045 5.3045 5.3045", "5.3045 -5.3045 -5.3045", "-5.3045 5.3045 -5.3045"], "supercell_matrix": [[-1, 1, 0], [0, -1, 1], [1, 2, 1]], "nearest_image_Å": 15}, "run_times": ["a rough start in PBEsol or PBEsol+U, an HSE06 relaxation, and the couplings in HSE06 and then in the three other methods, in VASP (161 atoms): 7,315 s on 32 vCPUs (AMD EPYC)."]}